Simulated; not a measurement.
{"material": "amorphous Si₆₅La₃₀B₅ oxynitride with 15% N", "nominal_atomic_percent": {"B": 1.85, "La": 11.12, "N": 9.44, "O": 53.49, "Si": 24.09}, "how_its_cells_were_made": "The learned potential PET-MAD-S 1.6 cooled 6 melts of about 100 atoms (starting temperature 4300 to 4500 K) at 120 K/ps, with its pressure corrected to DFT's, to 45% of their starting temperature, and then to 300 K in a few ps. VASP, in r²SCAN+rVV10 without spin, then relaxed each glass's atoms and volume at 0 K. Springs kept the hot anions from pairing. So fast a quench leaves more disorder than a real glass has, and the composition may really crystallise or unmix.", "cell": "Number 4 of 5. One cell's values scatter about the glass's.", "atoms_in_the_cell": {"B": 2, "La": 11, "N": 9, "O": 54, "Si": 24}, "structure": {"method": "A learned potential's quench, last relaxed in r²SCAN+rVV10 by our DFT code.", "cubic_cell_side_angstrom": 11.171, "positions_angstrom": {"B": [[10.74, 5.54, 5.9], [10.34, 6.36, 8.48]], "La": [[6.49, 0.84, 3.65], [9.69, 3.32, 3.13], [2.97, 3.91, 9.61], [0.43, 10.25, 0.32], [2.16, 2.69, 2.46], [7.85, 8.56, 9.84], [5.64, 7.49, 6.7], [3.33, 2.54, 6.25], [3.82, 8.06, 10.1], [10.89, 3.29, 7.57], [2.19, 6.5, 7.01]], "N": [[4.57, 10.62, 1.34], [2.75, 10.71, 6.53], [7.16, 10.18, 2.14], [10.86, 5.93, 7.27], [3.9, 6.92, 4.71], [3.75, 8.35, 7.75], [2.56, 10.38, 9.4], [3.43, 9.77, 3.81], [5.68, 4.37, 8.94]], "O": [[9.82, 9.81, 2.87], [1.98, 0.22, 1.86], [0.45, 6.2, 5.0], [6.06, 7.07, 9.15], [2.88, 6.58, 1.07], [10.07, 4.42, 5.51], [6.64, 1.94, 8.35], [4.75, 0.75, 5.13], [10.11, 5.55, 9.59], [8.76, 7.75, 5.15], [2.36, 0.98, 4.43], [0.75, 7.95, 0.03], [8.41, 10.37, 5.07], [9.71, 5.99, 3.3], [10.04, 7.71, 8.76], [8.08, 7.74, 2.58], [5.07, 5.79, 0.04], [0.31, 2.33, 4.02], [7.87, 11.12, 9.47], [8.97, 1.09, 3.46], [2.92, 4.22, 4.33], [5.08, 8.23, 2.44], [5.22, 4.59, 5.2], [0.83, 7.3, 2.67], [3.46, 1.82, 8.45], [10.29, 10.17, 9.13], [3.21, 4.05, 0.82], [10.1, 9.32, 6.65], [0.57, 4.65, 2.65], [11.02, 11.05, 4.8], [2.86, 6.15, 9.22], [9.6, 1.32, 7.86], [9.19, 9.13, 0.51], [0.05, 2.21, 1.31], [7.19, 3.94, 6.61], [5.68, 8.91, 4.97], [4.84, 1.95, 2.12], [7.3, 3.17, 4.06], [8.4, 3.79, 8.84], [1.16, 8.76, 7.86], [5.17, 11.09, 9.2], [7.36, 5.77, 4.47], [6.23, 1.31, 11.06], [6.04, 8.74, 0.05], [10.03, 1.08, 10.51], [7.63, 5.6, 10.59], [4.69, 5.29, 2.65], [9.42, 3.64, 0.09], [7.59, 8.85, 7.29], [2.42, 9.01, 1.41], [3.63, 1.36, 10.88], [2.12, 4.17, 7.4], [1.0, 1.78, 6.46], [0.53, 3.06, 9.91]], "Si": [[4.09, 5.33, 4.18], [8.61, 9.08, 6.07], [3.42, 10.94, 5.07], [9.43, 0.44, 9.12], [8.53, 9.23, 1.99], [10.77, 9.01, 8.05], [4.84, 1.07, 0.8], [0.81, 1.16, 5.0], [3.6, 0.53, 9.41], [8.44, 6.84, 3.86], [6.47, 0.83, 9.52], [6.9, 3.54, 8.17], [10.69, 2.54, 11.03], [8.87, 4.66, 10.13], [1.63, 7.58, 1.3], [3.99, 5.39, 1.21], [0.2, 6.0, 3.39], [3.11, 10.28, 2.2], [5.8, 9.41, 1.52], [6.83, 4.32, 5.05], [4.5, 8.38, 3.99], [2.65, 9.67, 7.8], [6.08, 5.64, 9.93], [9.6, 10.92, 4.05]]}}, "density": {"method": "The volume that VASP's r²SCAN+rVV10 gave after the learned potential's quench.", "known_error": "It was 4% from the measured density (root mean square) in 45 oxide glasses and dense films.", "g_per_cm3": 3.83}, "thermal_conductivity": {"method": "Calculated by the harmonic theory of Allen and Feldman, in r²SCAN+rVV10 without spin, by our plane-wave PAW DFT code. That relaxed the cell's atoms again at its volume, to 0.003 eV/Å, and found its force constants by perturbation theory, at 500 eV and Γ. They were interpolated to 4×4×4 wavevectors, with the long-ranged forces of the Born charges. A mode's diffusivity sums its couplings to the others by the heat flux, and we gave that sum's delta function a Gaussian's standard deviation of 1.4 meV, which is four spacings of the lower half of the modes. The modes have Bose–Einstein statistics, and the structure is frozen at every temperature. Anharmonicity, the long free paths of sound waves, any electrons' heat and a film's interfaces are left out.", "known_error": "It usually reads low, and it failed its check on films. For about 55 bulk oxide glasses at room temperature, it gave a median 0.8 of the measured value, and 0.65 to 1.1 for eight in ten. About a quarter of those were measured as diffusivities, which we multiplied by our own heat capacities. For 19 oxide and nitride films the median was 0.8 too, but that range was 0.5 to 1.6, and it predicted the changes between one laboratory's films no better than assuming none. In–Zn and In–Ga–Zn oxides read 0.45 to 0.75, and no oxide of Hf or Zr could be checked. Other temperatures are nearly unchecked, and the cold values can be much lower still, as Si₃N₄'s was at 100 K.", "at_300_k_w_per_m_k": 0.709, "along_x_y_and_z_at_300_k_w_per_m_k": [0.692, 0.745, 0.689], "by_temperature_w_per_m_k": {"100 K": 0.362, "150 K": 0.493, "200 K": 0.588, "250 K": 0.657, "300 K": 0.709, "400 K": 0.779, "500 K": 0.823, "600 K": 0.851}}, "dielectric_response": {"method": "Perturbation theory in r²SCAN+rVV10 by our DFT code, on a shifted 2×2×2 mesh, with the ions' part from the harmonic modes at Γ. One soft mode can dominate that part in a cell.", "known_error": "These weren't themselves checked against measurements. In 356 oxide cells both constants were a median 2% above those of a method in VASP, whose static constant erred by about 25% against measured oxides. That one was 1.6 to 1.8 times too high for five of nine films with much La or Zr, and only 0.4 to 0.6 of the four highest measured constants, those of Nb₂O₅, SrTa₂O₆, LaLuO₃ and a bismuth borate.", "electronic_dielectric_constant": 3.09, "static_dielectric_constant": 10.8, "mean_born_charges_e": {"B": 2.13, "La": 3.91, "N": -2.3, "O": -1.94, "Si": 3.27}}, "notes_on_the_results": {"remarks": ["One melt gave no relaxation. The relaxation stalled."]}, "run_times": ["r²SCAN+rVV10 relaxation, perturbation theory with a field and Allen–Feldman sums in our DFT code (100 atoms): 485 s on 16 vCPUs (AMD EPYC)."]}